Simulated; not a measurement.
{"step": "Ge–H → H in one of that atom's back bonds", "site": "a dangling bond on Ge, backed by two Ge and one O", "place": "0.4 Å into the Ge from interface 2, the lower (001) face of Ge under HfO₂", "stack": "HfO₂ on Ge(001)", "series": ["the step X–H → H in one of that atom's back bonds (X is the site's own atom), at the dangling bonds in a stack of HfO₂ on Ge(001)"], "model": "The clean cell has 215 atoms and is 11.4 × 11.4 Å in the plane. It repeats 15 Å of Ge and 13 Å of amorphous HfO₂, with no vacuum. The cell is a periodic stack of 15 Å of Ge(001), at its own r²SCAN lattice in the plane, and 13 Å of amorphous HfO₂, of about 10.0 g/cm³. The channel's two faces have 24 Ge–O and 4 Ge–H bonds, and 2 Ge–Ge between their own atoms. The film has just enough oxygen to close every shell. The learned potentials NEP89 and PET-MAD melted the film and cooled it over about 160 ps, with restraints that kept the faces' chosen bonds, the layers and a small dipole, and kept it from crystallising. It was chosen from several such quenches for a clean gap and a weak field in the channel, in r²SCAN. r²SCAN made and undid 12 defects in it, to let it settle, and relaxed its atoms and its period. A real interface has many local structures, and this is only one model.", "method": "Plane-wave PAW DFT in our DFT code, with waves that fade out about a cutoff of 510 eV and end at 561, the one k-point (¼, ¼, ¼) and 0.01 eV of Gaussian smearing. A model of springs sketched routes for this step, with its possible partners and the sides from which they meet. A learned potential followed those, and proposed 2 routes. The meta-GGA r²SCAN took a single point at each one's top, and relaxed the ends of each, with all atoms free in a fixed lattice. It ran a climbing-image nudged elastic band of five inner images on 2 of them, and the one with about the lowest top is given, with a preference for the named bonds and for low ends. The screened hybrid HSE06 then relaxed that route's ends and band again. The values in the double range-separated hybrid HISS are single points on HSE06's structures. The values in the GGA RPBE are single points on r²SCAN's structures. The periodic images of each stage's fitted dipole are removed by this study's own model of layered dielectrics. Every functional's start, top and end were solved with a search for lower electronic states. This is one step at one site of one model, and another mechanism can be lower. The energies have no vibrations, tunnelling or temperature.", "known_errors": "Against 10 measured activation energies of H₂'s reaction with dangling bonds and of the H's loss, with zero-point terms, HSE06 was 0.35 eV off on average (16% of their size). That missed our marks, but beat predicting no change between like cases. The others' mean misses were: HISS 0.36 eV (17%), r²SCAN 0.39 eV (18%). At the Si and Ge of a channel, its barriers counted from H₂ in the gas were on average 0.33 eV too low (21%), and its energies to free an H atom 0.48 eV too high (18%). Some of the measured barriers count from H₂ dissolved in the oxide, which could move that first error by 0.1 eV (6%) either way. Those are all in Si, SiGe, SiC or SiO₂, and no other material's, passivant's or step's energy was checked. In 162 cases drawn at random, a wider search from another seed found a top over 0.1 eV lower in r²SCAN for 11, by up to 1.05 eV (65% of its barrier). In 124 cases, VASP's r²SCAN barrier on the same structures differed by 0.01 eV on average (0.9%).", "conventions": "The reaction energy is the end's less the start's. Each is this route's own local minimum, with the reactants or the products side by side, and their lowest form can lie well under it. Atoms keep their numbers in the clean stack, but for added ones and the site's own H, which follow those, and z runs across the layers. Each near atom is given in one periodic image, so a bond may cross the cell's edge. An IAO charge is an atom's charge in our DFT code's intrinsic atomic orbitals.", "bonds_in_HSE06": {"broken": ["Ge3–Ge16"], "formed": ["Ge16–H216"]}, "barrier_eV": {"HSE06": 1.52, "HISS": 1.72, "r²SCAN": 1.42, "RPBE": 1.23}, "reverse_barrier_eV": {"HSE06": 0.59, "HISS": 0.66, "r²SCAN": 0.55, "RPBE": 0.53}, "reaction_energy_eV": {"HSE06": 0.93, "HISS": 1.06, "r²SCAN": 0.87, "RPBE": 0.7}, "agreement_of_the_functionals": {"spread_of_the_barrier": "0.49 eV, or 32% of HSE06's barrier", "all_give_the_reaction_energy_one_sign": true}, "paths": {"HSE06": {"distance_along_it_angstrom": [0.0, 0.66, 1.36, 2.02, 2.5, 2.92, 3.34], "uncorrected_energy_eV": [0.0, 0.13, 0.72, 1.52, 1.19, 0.98, 0.93], "lengths_angstrom": {"Ge3–Ge16": [2.5, 2.49, 2.58, 2.94, 3.17, 3.37, 3.46], "Ge16–H216": [3.49, 3.2, 2.65, 2.09, 1.71, 1.62, 1.59]}}, "r²SCAN": {"distance_along_it_angstrom": [0.0, 0.65, 1.35, 1.99, 2.45, 2.83, 3.27], "uncorrected_energy_eV": [0.0, 0.13, 0.73, 1.43, 1.15, 0.94, 0.88], "lengths_angstrom": {"Ge3–Ge16": [2.5, 2.49, 2.6, 2.95, 3.16, 3.34, 3.44], "Ge16–H216": [3.5, 3.2, 2.64, 2.11, 1.74, 1.64, 1.61]}}}, "hydrogen's_vibrations_in_r²SCAN": {"moving_atoms_with_all_others_held": ["H216"], "harmonic_modes_per_cm": {"start": [538, 702, 2136], "top": ["708i", 666, 1491], "end": [460, 551, 1717]}, "zero_point_energy_to_add_eV": {"barrier": {"H": -0.076, "D": -0.053}, "reverse_barrier": {"H": -0.035, "D": -0.025}, "reaction_energy": {"H": -0.04, "D": -0.028}}}, "rates": {"about": "Estimates as (kT/h) exp(−barrier/kT), with any zero-point term above, and with no entropy or tunnelling. They are for atoms that already lie as at that end, so the supply of a reactant isn't in them. A barrier under 0.15 eV has none, nor has a path with no top between its ends, or an end that is held or that lies over a dip. The isotope ratio is from the harmonic partition functions of the modes above. An error of 0.1 eV is a factor of 18 at 125 °C, and of 6 at 400 °C.", "forward at 125 °C": {"log10_per_second": {"HSE06": -5.4, "HISS": -7.9, "r²SCAN": -4.1, "RPBE": -1.7}, "spread_in_decades": 6.2, "rate_over_that_with_D_for_every_moving_H": 2.1}, "forward at 400 °C": {"log10_per_second": {"HSE06": 2.3, "HISS": 0.8, "r²SCAN": 3.1, "RPBE": 4.5}, "spread_in_decades": 3.7, "rate_over_that_with_D_for_every_moving_H": 1.7}, "reverse at 125 °C": {"log10_per_second": {"HSE06": 5.9, "HISS": 5.0, "r²SCAN": 6.4, "RPBE": 6.7}, "spread_in_decades": 1.7, "rate_over_that_with_D_for_every_moving_H": 1.6}, "reverse at 400 °C": {"log10_per_second": {"HSE06": 9.0, "HISS": 8.5, "r²SCAN": 9.3, "RPBE": 9.4}, "spread_in_decades": 0.9, "rate_over_that_with_D_for_every_moving_H": 1.5}}, "electrons_in_HSE06": {"gap of Ge, eV": 0.67, "start": {"iao_charges": {"H216": 0.01, "Ge3": 0.54, "Ge16": -0.06}}, "top": {"iao_charges": {"H216": 0.07, "Ge3": 0.49, "Ge16": -0.04}}, "end": {"iao_charges": {"H216": -0.09, "Ge3": 0.63, "Ge16": 0.09}}}, "ends_in_HSE06": {"start": [{"atom": "H216", "bonds_angstrom": {"Ge3": 1.52}}, {"atom": "Ge3", "bonds_angstrom": {"H216": 1.52, "O100": 1.878, "Ge11": 2.463, "Ge16": 2.499}, "bond_angles_degrees": [98.8, 105.7, 108.8, 110.5, 113.5, 118.6]}, {"atom": "Ge16", "bonds_angstrom": {"Ge24": 2.488, "Ge3": 2.499, "Ge8": 2.518, "Ge19": 2.526}, "bond_angles_degrees": [100.6, 104.6, 105.4, 108.2, 114.3, 121.6]}], "end": [{"atom": "H216", "bonds_angstrom": {"Ge16": 1.595, "Ge3": 1.88}, "bond_angles_degrees": [170.3]}, {"atom": "Ge3", "bonds_angstrom": {"H216": 1.88, "O100": 1.943, "Ge11": 2.625}, "bond_angles_degrees": [85.5, 96.2, 99.0]}, {"atom": "Ge16", "bonds_angstrom": {"H216": 1.595, "Ge24": 2.472, "Ge19": 2.48, "Ge8": 2.493}, "bond_angles_degrees": [105.1, 106.4, 108.8, 110.0, 110.6, 115.4]}]}, "near_atoms_in_HSE06_angstrom": {"start": {"H216": [1.01, 0.92, -0.69], "Ge3": [0.33, 1.28, 0.62], "O209": [0.34, -1.36, -1.45], "Ge16": [-0.9, -0.5, 1.86], "O100": [-0.79, 2.66, -0.01], "Ge8": [-2.56, -2.01, 0.72], "Hf149": [2.15, -1.37, -2.15], "O212": [-2.53, -0.1, -2.14], "O168": [2.89, 0.42, -1.9], "O110": [-2.03, -2.98, -0.65], "Ge11": [1.92, 2.36, 2.15], "O114": [-0.31, 1.96, -3.16], "Ge19": [0.56, -1.92, 3.35], "O106": [3.28, -2.15, -0.66], "O101": [-3.93, -1.03, 0.03], "Ge24": [-2.24, 0.88, 3.44], "Hf185": [-0.92, 3.53, -2.01], "Ge6": [-1.99, 3.81, 0.85], "O213": [1.01, 4.1, -2.47], "O104": [4.09, 2.84, -0.35], "Ge2": [3.32, 3.86, 0.8], "Hf182": [4.38, 1.77, -2.03], "O161": [3.14, 2.76, -3.3], "Ge30": [-0.81, -3.31, 4.91]}, "top, those over 0.1 Å from the start": {"H216": [0.0, 0.0, 0.0], "Ge3": [0.62, 1.48, 0.21], "Ge16": [-0.79, -0.5, 1.87], "O100": [-0.75, 2.74, -0.08]}, "end, those over 0.1 Å from the start": {"H216": [-0.19, 0.13, 0.98], "Ge3": [0.64, 1.4, -0.14], "O209": [0.36, -1.27, -1.42], "Ge16": [-0.98, -0.73, 2.06], "O100": [-0.74, 2.76, -0.13], "Ge11": [1.85, 2.21, 2.05], "Ge19": [0.61, -2.03, 3.45], "Hf185": [-0.97, 3.62, -2.07]}}, "other_routes_in_r²SCAN": ["Its top lies 0.17 eV under the given one's, and in it Ge3–O100 also breaks and Ge3–O209 also forms."], "run_times": ["r²SCAN relaxation in our DFT code (215 atoms): 202 s on 16 vCPUs (AMD EPYC).", "r²SCAN single point with a search for lower states in our DFT code, 4 runs (215 atoms): 187 to 468 s each on 32 vCPUs (AMD EPYC, Intel Xeon).", "sketches of the reaction's routes from a model of springs: 4 s on 2 vCPUs (AMD EPYC).", "searches for saddles and their ends with a learned potential, and not DFT (215 atoms): 11 s on one shared H100.", "r²SCAN single point in our DFT code, 2 runs (215 atoms): 80 to 98 s each on 16 vCPUs (AMD EPYC).", "r²SCAN relaxation of a reaction's end in our DFT code, 4 runs (215 atoms): 117 to 605 s each on 16 vCPUs (AMD EPYC, Intel Xeon, Intel Xeon 6975P-C).", "r²SCAN elastic band in our DFT code, 2 runs (215 atoms): 643 to 2,058 s each on 32 vCPUs (AMD EPYC, Intel Xeon).", "HSE06 relaxation in our DFT code (215 atoms): 27 s on one H200.", "HSE06 single point with a search for lower states in our DFT code (215 atoms): 64 s on one H200.", "HSE06 relaxation of a reaction's end in our DFT code, 2 runs (215 atoms): 479 to 580 s each on 32 vCPUs (AMD EPYC 9755, Intel Xeon).", "HSE06 elastic band in our DFT code (215 atoms): 124 s on one H100.", "HSE06 single point with a search for lower states in our DFT code, 3 runs (215 atoms): 67 to 70 s each on one H100.", "HISS single point with a search for lower states in our DFT code, 3 runs (215 atoms): 85 to 89 s each on one H100.", "HISS single point with a search for lower states in our DFT code (215 atoms): 97 s on one H200.", "RPBE single point with a search for lower states in our DFT code, 4 runs (215 atoms): 95 to 217 s each on 32 vCPUs (AMD EPYC, Intel Xeon).", "r²SCAN displacements of hydrogen in our DFT code, 3 runs (215 atoms): 470 to 667 s each on 16 vCPUs (AMD EPYC, Intel Xeon 6975P-C)."]}